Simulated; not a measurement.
{"formula": "La7AuBr12", "space_group": "P-1", "property": "relaxed structure and formation energy", "method": {"name": "r²SCAN+rVV10", "program": "dft", "known_error": "On compounds with a large volume per atom in our tests, it missed measured formation enthalpies by 0.06 eV per atom and volumes by 1.7% on average. Its competing phases and elements may have used any of our builds. Put on one zero, their energies agreed within 0.13 meV per atom in nine of ten, but about one magnetic run in fifty ended in another state."}, "notes": ["DFT took every step of the relaxation. No distortion of lower symmetry was looked for, except any that an order of spins or orbitals brings, so the crystal may be unstable against one.", "The values with spin–orbit coupling rest on a further run, with no atom moved and the spins started along c. All the others leave it out.", "The hull is built from a list of measured and predicted phases of these elements, in the same method. Most of those were relaxed by a learned potential and then loosely by DFT, which in a few left the potential's cell as it was.", "In our tests the cohesive energies of 22 transition metals missed by 0.4 eV per atom on average, and a compound carries its elements' errors in proportion.", "A label such as La1 counts that element's sites, in the structure's order.", "The formation energy is relative to double hcp La, fcc Au and solid Br₂.", "Our list of phases has no other structure of this formula, so none was compared.", "Its gap is called direct or indirect in the zone of the magnetic cell, which is twice as large as the crystal's primitive cell and folds its bands.", "r²SCAN+rVV10 can choose the wrong magnetic order, or give one to a crystal that really has none."], "caution": "Some of these results are doubtful; see the notes after them.", "structure": {"cell": {"a": 9.567, "b": 9.636, "c": 9.667, "alpha": 108.08, "beta": 109.09, "gamma": 110.2}, "sites": [["La", "1a", 0, 0, 0], ["La", "2i", 0.1515, 0.4461, 0.3751], ["La", "2i", 0.3688, 0.1574, 0.4615], ["La", "2i", 0.4298, 0.3534, 0.1473], ["Au", "1h", 0.5, 0.5, 0.5], ["Br", "2i", 0.0019, 0.912, 0.6657], ["Br", "2i", 0.0913, 0.349, 0.0209], ["Br", "2i", 0.1985, 0.5719, 0.7258], ["Br", "2i", 0.275, 0.802, 0.4253], ["Br", "2i", 0.3459, 0.0075, 0.1199], ["Br", "2i", 0.4368, 0.288, 0.8154]], "relaxed_in": "r²SCAN+rVV10", "before_relaxation": {"source": "a calculated one from the Alexandria database", "space_group": "R-3", "cell": {"a": 15.991, "c": 9.939}, "sites": [["La", "3a", 0, 0, 0], ["La", "18f", 0.0416, 0.1681, 0.3244], ["Au", "3b", 0, 0, 0.5], ["Br", "18f", 0.0324, 0.5844, 0.162], ["Br", "18f", 0.0465, 0.1853, 0.8462]]}}, "values": {"formation_energy_eV_per_atom": -1.913, "energy_above_hull_meV_per_atom": 43, "cohesive_energy_eV_per_atom": 4.47, "band_gap_eV": 0.17, "gap_is_direct": false, "least_direct_gap_eV": 0.21, "density_g_per_cm3": 5.09, "volume_Å3_per_atom": 34.72, "magnetic_order": "antiferromagnetic", "kind_of_order_is_decided_in_this_method": true, "net_moment_μB_per_formula_unit": 0.0, "formation_energy_with_spin_orbit_eV_per_atom": -1.918, "band_gap_with_spin_orbit_eV": 0.12, "dimensions_of_bonding": 3, "is_polar": false, "nearest_neighbours_Å": {"La–Au": 2.94, "La–Br": 3.0}, "neighbours": {"La1": "6 Br (2 at 3.08 and 4 at 3.09 Å) and 6 La (2 at 3.74, 2 at 4.04 and 2 at 4.06 Å) [LaBr₆ octahedron, angles 76 to 104°]", "La2": "1 Au at 2.94 Å, 5 Br at 3.03 to 3.09 Å and 5 La at 4.04 to 4.26 Å", "La3": "1 Au at 2.95 Å and 5 Br at 3.00 to 3.10 Å", "La4": "1 Au at 2.99 Å, 5 Br at 3.04 to 3.10 Å and 1 La at 3.74 Å", "Au": "6 La (2 at 2.94, 2 at 2.95 and 2 at 2.99 Å) [octahedron]", "Br1, Br2, Br3, Br4, Br5 and Br6": "3 La at 3.00 to 3.10 Å"}, "lowest_mixture_of_other_formulas": [{"formula": "La2Br5", "space_group": "P2_1/m", "share_of_atoms": 0.7, "formation_energy_eV_per_atom": -2.213, "structure_is_from": "the Materials Project"}, {"formula": "LaBr", "space_group": "P6_3/mmc", "share_of_atoms": 0.2, "formation_energy_eV_per_atom": -1.605, "structure_is_by_analogy": true}, {"formula": "LaAu", "space_group": "Cmcm", "share_of_atoms": 0.1, "formation_energy_eV_per_atom": -0.87, "structure_is_from": "the Materials Project"}], "energy_above_that_mixture_meV_per_atom": 43}, "notes_on_the_results": {"notes": ["The crystal's relaxation began in space group R-3 with 20 atoms in the primitive cell, and didn't keep that symmetry.", "Through its 6 Br, La1 shares edges with 6 La. Through their 5 Br, La2 to La4 each share edges with 2 La, and corners with 6 La (La–Br–La 84 to 175°). That count leaves out Au.", "Started from a learned potential's guess instead, DFT relaxes the crystal into another form, which isn't clearly lower.", "Spin–orbit coupling changes the gap by at most a third, and on average narrows the direct gaps by under a third of the least one, so the bands are taken not to be inverted by it. Its band edges weren't searched for again with spin–orbit coupling, so its gap with that may be too wide.", "In r²SCAN+rVV10, a gap as narrow as this crystal's is often half the real one, or less."]}, "run_times": {"relaxation_and_ground_state": ["The learned potential PET-MAD, first guess at the structure, which DFT may not use (20 atoms): 16 s on 4 vCPUs (AMD EPYC).", "r²SCAN+rVV10 single point, 34 runs: from 7 s (20 atoms, 3×3×3 k-mesh, spin-polarised, light settings) to 5.8 min (80 atoms, 16 k-points, spin-polarised, light settings) on 16 vCPUs, summing to 36 min.", "r²SCAN+rVV10 single point, 2 runs (20 atoms, light settings): 10 s (3×3×3 k-mesh) and 11 s (28 k-points) on 4 vCPUs.", "r²SCAN+rVV10 single point (80 atoms, 64 k-points, spin-polarised): 5.5 min on 32 vCPUs (AMD EPYC).", "r²SCAN+rVV10 relaxation, 9 runs: from 21 s (20 atoms, 3×3×3 k-mesh, spin-polarised, 2 steps) to 45 min (80 atoms, 16 k-points, spin-polarised, 14 steps) on 16 vCPUs, summing to 60 min.", "r²SCAN+rVV10 single point with band energies, 5 runs (40 atoms, spin-polarised): from 1.7 min (32 k-points, bands at 15 k-points) to 8.4 min (32 k-points, bands at 96 k-points) on 16 vCPUs, summing to 21 min.", "r²SCAN+rVV10+SOC single point with band energies (40 atoms, 12 k-points, bands at 13 k-points): 5.8 min on 16 vCPUs (Intel Xeon).", "Together these used 35 vCPU-hours."]}}